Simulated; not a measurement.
{"formula": "CuP2Se", "space_group": "Pbca", "property": "point defect", "of": {"defect": "P vacancy", "site": ["P", "8c", 0.1959, 0.52, 0.996]}, "method": {"name": "HSE06 supercell at one k-point, with the atoms held where r²SCAN+rVV10 left them after a search in PBEsol, and corrected for its size", "program": "VASP 6.6.1, with our DFT code for the band gap and the permittivities, and pydefect 0.10.1 for the correction"}, "notes": ["Charges from +3 to −3 were calculated, in a supercell of 128 atoms whose images lie 12.9 Å apart. There, at one mean-value k-point, away from Γ, VASP relaxed 23 defect structures with PBEsol, and then, with r²SCAN+rVV10, the best at each charge that the defect held. A relaxation stops, often at its first step in the second functional, once it is predicted to gain under 4 meV more in the first or 8 meV in the second, and that gain is counted. One that runs out of steps may have up to 50 meV left. The size correction (after Kumagai and Oba) uses a static permittivity of 10.3 to 14.8 by axis. Of two sites it is on the one that is lowest at a charge of +1, by 0.00 eV in PBEsol. Its other charges were started only there, and on another site its levels may differ.", "The remaining notes are on the crystal's structure and ground state.", "r²SCAN+rVV10 puts Cu's and Ag's filled d levels too high, so such a compound's gap is typically 0.6 to 1.1 eV too narrow, and can close."], "caution": "Some of these results are doubtful; see the notes after them.", "structure": {"cell": {"a": 5.596, "b": 6.492, "c": 16.638}, "sites": [["Cu", "8c", 0.1613, 0.0742, 0.1205], ["P", "8c", 0.1975, 0.7161, 0.4072], ["P", "8c", 0.1959, 0.52, 0.996], ["Se", "8c", 0.0095, 0.7447, 0.6807]], "relaxed_in": "r²SCAN+rVV10", "starting_structure": "a calculated one from the Materials Cloud three-dimensional crystals database, as copied in the data set Massive Atomic Diversity"}, "values": {"host_band_gap_eV": 1.46, "stable_charges": [0, -1, -2], "transition_levels": [{"charges": "0/-1", "above_valence_band_eV": null, "below_conduction_band_eV": null}, {"charges": "-1/-2", "above_valence_band_eV": 1.11, "below_conduction_band_eV": 0.35}]}, "ground_state": {"method": "r²SCAN+rVV10", "program": "our DFT code", "energy_above_hull_meV_per_atom": 0, "magnetic_order": "none"}, "notes_on_the_results": {"notes": ["VASP then ran HSE06 on five of the defect's structures and on the perfect cell, with the atoms held. Those are the states that were stable in r²SCAN or might become so, and the hybrid hasn't tested any other charge. The valence-band top is the perfect cell's highest level, moved by r²SCAN's step from its k-point to the true top, and the gap of 1.5 eV is HSE06's by our DFT code.", "A carrier that is widely spread in r²SCAN isn't shown to be localised in the hybrid. In so small a cell its exchange with itself and the size correction then make its level too deep, so that isn't settled. In our tests such acceptors came out 0.15 to 0.35 eV deeper than measured.", "As the Fermi level rises through the gap, the defect's charge goes from 0 to −1, then −2. (0/−1) isn't settled, and came out 0.40 eV above the valence-band top and 1.06 eV below the conduction-band bottom. (−1/−2) lies 1.11 eV above the valence-band top and 0.35 eV below the conduction-band bottom. No positive state was found to be stable in the gap (though the crossing (+1/0) lies only 0.04 eV inside the valence band).", "Counting from the valence-band top, the study from r²SCAN+rVV10's energies, in the same gap, has (0/−1) at 0.15 eV; (−1/−2) at 1.19 eV. Not all of that study's levels are settled.", "At a charge of 0, with one unpaired electron and 50% of the atoms' spin on two P, one Se and three Cu, one Cu atom nearby moves 1.6 Å towards the site, and then has 3 P at 2.34 to 2.44 Å and 2 Se at 2.55 to 2.73 Å. At a charge of −1, one Cu atom nearby moves 1.7 Å towards the site, and then has 3 P at 2.32 to 2.41 Å and 2 Se at 2.55 to 2.75 Å. At a charge of −2, with one unpaired electron and 51% of the atoms' spin on one P and one Cu, one Cu atom nearby moves 1.8 Å, into the empty site, and then has 3 P at 2.33 Å and 1 Se at 2.62 Å.", "At a charge of −2 it has in effect become Cu on P's site beside a vacancy of Cu. No barrier to that change was calculated, so a plain vacancy may persist, with other levels. Only the nearest neighbours are listed, so longer bonds may be left out."], "on_the_method": {"known_error": "This sort of defect wasn't checked systematically, but donors' levels deeper than 0.1 eV were 0.3 eV from measured ones on average, and anion vacancies' 0.5 eV."}}, "run_times": {"this_property": ["Our DFT code, r²SCAN single point (32 atoms, 18 k-points): 38 s on 4 vCPUs (Intel Xeon).", "Our DFT code, r²SCAN single point (32 atoms, 72 k-points): 14 s on 16 vCPUs (AMD EPYC).", "Our DFT code, r²SCAN single point with band energies, 3 runs (32 atoms, 40 k-points): from 19 s (bands at 23 k-points) to 37 s (bands at 79 k-points) on 16 vCPUs (AMD EPYC), summing to 80 s.", "Our DFT code, HSE06 single point with band energies (32 atoms, 30 k-points, bands at 4 k-points): 69 min on 32 vCPUs (AMD EPYC).", "Our DFT code, r²SCAN single point with band energies (32 atoms, 36 k-points, bands at 4 k-points): 17 s on 16 vCPUs (AMD EPYC).", "Our DFT code, r²SCAN DFPT Γ-point phonons, permittivity and Born charges with their ground state (32 atoms, 40 k-points, further k-points of its own for the field's response): 4.0 min on 16 vCPUs (AMD EPYC).", "pydefect, finite-size charge corrections, 28 runs: 2 to 4 s each on 4 vCPUs (AMD EPYC), summing to 78 s.", "Its runs, timed or not, include those on the perfect crystal, and the semilocal search for the defect's structures."]}}